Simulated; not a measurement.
{"formula": "ZnSnSbAs", "space_group": "Cc", "property": "point defect", "of": {"defect": "O on As's site"}, "method": {"name": "HSE06 supercell at one k-point, with the atoms held where r²SCAN+rVV10 left them after a search in PBEsol, and corrected for its size", "program": "VASP 6.6.1, with our DFT code for the band gap and the permittivities, our DFT code for the step to the valence-band top, and pydefect 0.10.1 for the correction", "known_error": "Twenty donors' levels were 0.13 eV from measured ones on average, but the eight deeper than 0.1 eV were 0.3 off and the worst 1.2. Any check of this hybrid's levels against measurement, here or in the notes, used r²SCAN's step from the supercell's highest filled level to the valence-band top. None was repeated with the hybrid's own step, which is used here. That step is calculated in our DFT code, and is taken to be the same in VASP."}, "notes": ["Charges from +1 to −1 were calculated, in a supercell of 48 atoms whose images lie 11.3 Å apart. There, at one mean-value k-point, away from Γ, VASP relaxed twelve defect structures with PBEsol, and then, with r²SCAN+rVV10, the best at each charge that the defect held. A relaxation stops, often at its first step in the second functional, once it is predicted to gain under 4 meV more in the first or 8 meV in the second, and that gain is counted. One that runs out of steps may have up to 50 meV left. The size correction (after Kumagai and Oba) uses a static permittivity of 14.4 to 17.0 by axis, from our DFT code's perturbation theory with r²SCAN. That functional gives this crystal a direct gap of only 0.19 eV, so the permittivity is a rough one, from a coarse k-mesh that avoids the points of high symmetry.", "Only the nearest neighbours are listed, so longer bonds may be left out.", "The remaining notes are on the crystal's structure and ground state.", "The ground state's two gaps alone don't show whether spin–orbit coupling has inverted the bands.", "With spin–orbit coupling a gap in r²SCAN+rVV10 is usually too narrow, unless the bands are inverted, so it needn't be nearer the real one than the gap without."], "caution": "The crystal's structure or ground state is in some doubt; see the notes after the results.", "structure": {"cell": {"a": 8.575, "b": 8.574, "c": 7.418, "beta": 125.18}, "sites": [["Zn", "4a", 0, 0.1393, 0], ["Sn", "4a", 0.025, 0.3851, 0.5], ["Sb", "4a", 0.1249, 0.1114, 0.7507], ["As", "4a", 0.1498, 0.3632, 0.2494]], "relaxed_in": "r²SCAN+rVV10", "starting_structure": "a calculated one from the Open Quantum Materials Database"}, "values": {"host_band_gap_eV": 0.51, "stable_charges": [1, -1], "further_charges_may_be_stable": true, "transition_levels": [{"charges": "+1/-1", "above_valence_band_eV": 0.19, "below_conduction_band_eV": 0.32}]}, "ground_state": {"method": "r²SCAN+rVV10", "program": "our DFT code", "energy_above_hull_meV_per_atom": 12, "magnetic_order": "none"}, "notes_on_the_results": {"notes": ["VASP then ran HSE06 on three of the defect's structures and on the perfect cell, with the atoms held. Those are the states that were stable in r²SCAN or might become so, and the hybrid hasn't tested any other charge. The valence-band top is the perfect cell's highest level, moved by HSE06's own step from its k-point to the true top, and the gap of 0.5 eV is HSE06's by our DFT code. These values leave out spin–orbit coupling, which narrows the ground state's gap by 0.11 eV. The step from the perfect cell's highest filled level to the valence-band top is 0.65 eV, by two HSE06 runs in our DFT code on r²SCAN+rVV10's structures: the perfect supercell at its one k-point, and the crystal's own cell on a k-mesh. Having only one k-point shifts that level, usually downwards through the exact exchange, and counting the step from it cancels that error.", "As the Fermi level rises through the gap, the defect's charge goes from +1 to −1. (+1/−1) lies 0.19 eV above the valence-band top and 0.32 eV below the conduction-band bottom. It takes more than one electron at once, but there the charge 0 lies 0.07 eV higher, so near that a negative U isn't shown.", "Counting from the valence-band top, the study from r²SCAN+rVV10's energies, in the same gap, has (+1/0) at 0.09 eV; (0/−1) at 0.09 eV.", "At a charge of +1, it has 1 Zn at 2.06 Å and 2 Sn at 2.16 Å, where As had 2 Zn at 2.46 Å and 2 Sn at 2.63 Å (of which 1 Zn is now 3.54 Å away), and lies 0.6 Å off the site. At a charge of −1, it has 2 Zn at 1.99 to 2.04 Å and 1 Sn at 2.07 Å, where As had 2 Zn at 2.46 Å and 2 Sn at 2.63 Å (of which 1 Sn is now 3.07 Å away), and lies 0.8 Å off the site.", "The remaining notes are on the crystal's structure and ground state.", "In r²SCAN+rVV10, a gap as narrow as this crystal's is often half the real one, or less."]}, "run_times": {"this_property": ["Our DFT code, r²SCAN single point, 2 runs (8 atoms): 11 s (45 k-points) and 29 s (180 k-points) on 4 vCPUs (AMD EPYC).", "Our DFT code, r²SCAN single point with band energies (8 atoms, 5×5×5 k-mesh, bands at 194 k-points): 17 s on 16 vCPUs (AMD EPYC).", "Our DFT code, r²SCAN single point with band energies, 2 runs (8 atoms, 5×5×5 k-mesh): 19 s (bands at 5 k-points) and 26 s (bands at 20 k-points) on 4 vCPUs (AMD EPYC).", "Our DFT code, HSE06 single point with band energies, 2 runs (8 atoms, 75 k-points): 2.2 min (bands at 3 k-points) and 3.0 min (bands at 5 k-points) on 16 vCPUs (AMD EPYC).", "Our DFT code, r²SCAN single point with band energies (8 atoms, 75 k-points, bands at 4 k-points): 13 s on 4 vCPUs (AMD EPYC).", "Our DFT code, r²SCAN DFPT permittivity and Born charges with their ground state (8 atoms, 36 k-points): 1.9 min on 16 vCPUs (AMD EPYC).", "Our DFT code, r²SCAN DFPT Γ-point phonons with their ground state (8 atoms, 36 k-points): 28 s on 16 vCPUs (AMD EPYC).", "pydefect, finite-size charge corrections, 12 runs: 2 s each on 4 vCPUs (AMD EPYC), summing to 24 s.", "Our DFT code, HSE06 single point of the perfect supercell for the step to the valence-band top (48 atoms, 1 k-point): 34 s on 16 vCPUs (Intel Xeon).", "Our DFT code, HSE06 single point with band edges for the step to the valence-band top (8 atoms, 100 k-points): 20 s on 16 vCPUs (Intel Xeon).", "Its runs, timed or not, include those on the perfect crystal, and the semilocal search for the defect's structures."]}}